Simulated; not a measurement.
{"formula": "Ge4Se3S", "space_group": "P-1", "property": "a dopant's or impurity's charge states, levels and formation energy", "of": {"defect": "interstitial W"}, "series": ["Guests between the atoms in Ge4Se3S (P-1)", "W between the atoms in different crystals"], "results": {"r²SCAN+rVV10": {"method": {"name": "r²SCAN+rVV10 supercell at one k-point, searched from several starting structures in PBEsol, corrected for its size, and set against HSE06's band edges, with the energies of the states that are stable or nearly so from a larger supercell of 144 atoms at four k-points", "program": "VASP 6.6.1 for the supercells and the alignment of the band edges, and our DFT code for the host's permittivities, gap in HSE06 and competing phases, with our own scripts for the search, the relaxations and the size correction", "known_error": "As it's run here, against 10 measured levels of interstitials (all in Si or Ge), this method was 0.08 eV off on average, or 7% of the gap (18% at worst), where guessing mid-gap is 27% off. Any that it didn't find in the gap (2) count as at its edge. That passed our mark. As it's run here, against 33 measured levels of 4d and 5d metals on a site (21 in Si or Ge), this method was 0.18 eV off on average, or 14% of the gap (35% at worst), and mostly too high, where guessing mid-gap is 26% off. Any that it didn't find in the gap (5) count as at its edge. That passed our mark. The tests of the method as it's run here weren't blind: the calculation, and our rules for which values count, were refined after results on those cases had been seen, though nothing was fitted to them. Formation energies were checked only for 8 interstitial 3d metals in Si, and were 0.43 eV (16%) from measured ones on average, and mostly too low.", "formation_energies": "They are VASP's, all raised by 0.04 eV, which is our DFT code's difference from it on single points at a charge of 0, each with its own elements. That is because VASP's PAW files here are lighter."}, "values": {"host_band_gap_in_HSE06_eV": 1.46, "stable_charges": [4, 3, 2, 1, 0, -2, -3, -4], "further_charges_may_be_stable": true, "transition_levels": [{"charges": "+4/+3", "above_valence_band_eV": 0.18, "below_conduction_band_eV": 1.28}, {"charges": "+3/+2", "above_valence_band_eV": 0.37, "below_conduction_band_eV": 1.08}, {"charges": "+2/+1", "above_valence_band_eV": 0.52, "below_conduction_band_eV": 0.93}, {"charges": "+1/0", "above_valence_band_eV": 0.62, "below_conduction_band_eV": 0.83}, {"charges": "0/-2", "above_valence_band_eV": 1.01, "below_conduction_band_eV": 0.45}, {"charges": "-2/-3", "above_valence_band_eV": 1.3, "below_conduction_band_eV": 0.15}, {"charges": "-3/-4", "above_valence_band_eV": 1.39, "below_conduction_band_eV": 0.07}], "formation_energy_with_fermi_level_at_valence_band_top_eV": {"+6": 4.02, "+5": 3.54, "+4": 3.07, "+3": 3.25, "+2": 3.63, "+1": 4.15, "0": 4.77, "-1": 5.79, "-2": 6.79, "-3": 8.09, "-4": 9.48}, "formation_energy_with_fermi_level_in_mid_gap_eV": 4.77, "growth_for_these_energies": {"favours_the_defect": "most", "chemical_potentials_from_elements_at_0_K_eV": {"W": -1.54}, "in_equilibrium_with": ["the phases into which the crystal would decompose, in its place", "elemental Ge", "solid GeS₂ from the Materials Project", "solid WS₂ from the Materials Project"]}, "unpaired_electrons": {"+4": 2, "+3": 3, "+2": 2, "+1": 1, "0": null, "-2": 0, "-3": 1, "-4": 0}, "capture_of_a_carrier": {"check_of_the_relaxation_energy": {"method": "r²SCAN+rVV10 in VASP, on its own structures, corrected for each cell's size", "in_the_first_supercell_at_one_k_point_eV": 0.2, "in_144_atoms_with_four_k_points_eV": 0.3}, "doubt": "In r²SCAN+rVV10 a larger supercell with four k-points makes the relaxation energy 50% higher. Neither cell's value is known to be right. This capture's own is the first cell's, so it and the distance, Huang–Rhys factor, barrier and emission that go with it can't be trusted. The zero-phonon line doesn't depend on it.", "charge_before": 1, "captures": "electron", "zero_phonon_line_eV": 0.83, "relaxation_energy_eV": 0.2, "mean_phonon_energy_meV": 28, "huang_rhys_factor": null, "classical_barrier_to_nonradiative_capture_eV": null, "emission_peak_if_radiative_eV": null, "emission_width_at_300_K_eV": null}}, "bader_charges": {"method": "Bader's partition of r²SCAN+rVV10's density in our DFT code, on VASP's structures and spins, in units of e. They are usually much smaller than formal charges.", "by_the_cell's_charge": {"+4": {"guest": 1.18, "nearest_neighbours": [{"element": "Ge", "count": 3, "mean_charge": 0.71, "in_the_perfect_crystal": 0.74}, {"element": "Se", "count": 3, "mean_charge": -0.65, "in_the_perfect_crystal": -0.68}, {"element": "S", "count": 1, "mean_charge": -0.84, "in_the_perfect_crystal": -0.86}]}, "+3": {"guest": 1.13, "nearest_neighbours": [{"element": "Ge", "count": 3, "mean_charge": 0.67, "in_the_perfect_crystal": 0.74}, {"element": "Se", "count": 3, "mean_charge": -0.67, "in_the_perfect_crystal": -0.68}, {"element": "S", "count": 1, "mean_charge": -0.87, "in_the_perfect_crystal": -0.86}]}, "+2": {"guest": 1.09, "nearest_neighbours": [{"element": "Ge", "count": 3, "mean_charge": 0.56, "in_the_perfect_crystal": 0.74}, {"element": "Se", "count": 3, "mean_charge": -0.68, "in_the_perfect_crystal": -0.68}, {"element": "S", "count": 1, "mean_charge": -0.84, "in_the_perfect_crystal": -0.86}]}, "+1": {"guest": 0.96, "nearest_neighbours": [{"element": "Ge", "count": 3, "mean_charge": 0.53, "in_the_perfect_crystal": 0.74}, {"element": "Se", "count": 3, "mean_charge": -0.68, "in_the_perfect_crystal": -0.68}, {"element": "S", "count": 1, "mean_charge": -0.85, "in_the_perfect_crystal": -0.86}]}, "0": {"guest": 0.84, "nearest_neighbours": [{"element": "Ge", "count": 3, "mean_charge": 0.5, "in_the_perfect_crystal": 0.74}, {"element": "Se", "count": 3, "mean_charge": -0.69, "in_the_perfect_crystal": -0.68}, {"element": "S", "count": 1, "mean_charge": -0.91, "in_the_perfect_crystal": -0.86}]}, "−2": {"guest": 0.8, "nearest_neighbours": [{"element": "Ge", "count": 3, "mean_charge": 0.39, "in_the_perfect_crystal": 0.74}, {"element": "Se", "count": 3, "mean_charge": -0.71, "in_the_perfect_crystal": -0.68}, {"element": "S", "count": 1, "mean_charge": -0.94, "in_the_perfect_crystal": -0.86}]}, "−3": {"guest": 0.72, "nearest_neighbours": [{"element": "Ge", "count": 3, "mean_charge": 0.32, "in_the_perfect_crystal": 0.74}, {"element": "Se", "count": 1, "mean_charge": -0.72, "in_the_perfect_crystal": -0.68}, {"element": "S", "count": 2, "mean_charge": -0.94, "in_the_perfect_crystal": -0.86}]}, "−4": {"guest": 0.62, "nearest_neighbours": [{"element": "Ge", "count": 3, "mean_charge": 0.28, "in_the_perfect_crystal": 0.74}, {"element": "Se", "count": 1, "mean_charge": -0.73, "in_the_perfect_crystal": -0.68}, {"element": "S", "count": 2, "mean_charge": -0.95, "in_the_perfect_crystal": -0.86}]}}}, "second_code": {"method": "Our DFT code repeated the stable states in r²SCAN+rVV10 as single points on VASP's structures and spins, with its own PAW files and its own energies of the elements. It then searched each for a lower electronic state, with the spin free and the atoms held. The structures, the band edges, any change in a larger supercell and any hydrogen-like estimate are taken from the first calculation, so those aren't checked.", "levels_above_valence_band": {"(+4/+3)": {"VASP_eV": 0.18, "dft_eV": 0.18, "difference_as_percent_of_the_gap": 0.0}, "(+3/+2)": {"VASP_eV": 0.37, "dft_eV": 0.39, "difference_as_percent_of_the_gap": 1.3}, "(+2/+1)": {"VASP_eV": 0.52, "dft_eV": 0.55, "difference_as_percent_of_the_gap": 1.6}, "(+1/0)": {"VASP_eV": 0.62, "dft_eV": 0.65, "difference_as_percent_of_the_gap": 1.8}, "(0/−2)": {"VASP_eV": 1.01, "dft_eV": 1.02, "difference_as_percent_of_the_gap": 0.7}, "(−2/−3)": {"VASP_eV": 1.3, "dft_eV": 1.32, "difference_as_percent_of_the_gap": 1.2}, "(−3/−4)": {"VASP_eV": 1.39, "dft_eV": 1.42, "difference_as_percent_of_the_gap": 2.1}}, "formation_energy_from_the_elements_in_mid_gap": {"VASP_eV": 3.19, "dft_eV": 3.23, "difference_as_percent": 1.2}, "search_by_charge": {"+4": "It found no state more than 0.05 eV lower.", "+3": "It found no state more than 0.05 eV lower.", "+2": "It found no state more than 0.05 eV lower.", "+1": "It found no state more than 0.05 eV lower.", "0": "It found no state more than 0.05 eV lower.", "−2": "It found no state more than 0.05 eV lower.", "−3": "It found no state more than 0.05 eV lower.", "−4": "It found no state more than 0.05 eV lower."}}, "g0w0": {"method": "Our DFT code ran G₀W₀ from r²SCAN, without spin–orbit coupling, on the host's own cell, with a k-mesh of 3×3×2, and on the defect's closed shells, with the supercell's 64 sites and one k-point. A closed shell's quasiparticle gives the level with the atoms held, and our own code corrects that for the cell's size, taking its charge as a point. VASP's energy of the relaxation that follows is added where an electron leaves, and subtracted where one arrives. A level that takes several electrons at once is the mean of its steps. These levels weren't converged in the cell's size or checked against measurements, and a d or f level can depend strongly on the functional from which G₀W₀ starts.", "host's_gap_eV": 1.6, "levels": {"(+1/0)": {"r²SCAN+rVV10's_level_as_percent_of_HSE06's_gap": 43, "G₀W₀'s_level_above_its_valence_band_eV": 0.71, "as_percent_of_its_gap": 44, "steps": [{"from_charge": 0, "to_charge": 1, "G₀W₀'s_level_with_the_atoms_held_eV": 0.52, "r²SCAN+rVV10's_relaxation_energy_eV": 0.26, "change_in_a_larger_supercell_eV": -0.07}]}, "(0/−2)": {"r²SCAN+rVV10's_level_as_percent_of_HSE06's_gap": 69, "G₀W₀'s_level_above_its_valence_band_eV": 1.15, "as_percent_of_its_gap": 72, "steps": [{"from_charge": 0, "to_charge": -1, "G₀W₀'s_level_with_the_atoms_held_eV": 1.4, "r²SCAN+rVV10's_relaxation_energy_eV": 0.23, "change_in_a_larger_supercell_eV": 0.03}, {"from_charge": -2, "to_charge": -1, "G₀W₀'s_level_with_the_atoms_held_eV": 0.88, "r²SCAN+rVV10's_relaxation_energy_eV": 0.11, "change_in_a_larger_supercell_eV": 0.12}]}, "(−2/−3)": {"r²SCAN+rVV10's_level_as_percent_of_HSE06's_gap": 90, "G₀W₀'s_level_above_its_valence_band_eV": 1.54, "as_percent_of_its_gap": 96, "steps": [{"from_charge": -2, "to_charge": -3, "G₀W₀'s_level_with_the_atoms_held_eV": 1.97, "r²SCAN+rVV10's_relaxation_energy_eV": 0.27, "change_in_a_larger_supercell_eV": -0.15}]}, "(−3/−4)": {"r²SCAN+rVV10's_level_as_percent_of_HSE06's_gap": 95, "G₀W₀'s_level_above_its_valence_band_eV": 1.59, "as_percent_of_its_gap": 99, "steps": [{"from_charge": -4, "to_charge": -3, "G₀W₀'s_level_with_the_atoms_held_eV": 1.48, "r²SCAN+rVV10's_relaxation_energy_eV": 0.17, "change_in_a_larger_supercell_eV": -0.06}]}}}}, "HSE06": {"method": {"name": "HSE06 supercell at one k-point, with the atoms relaxed from where r²SCAN+rVV10 left them after a search in PBEsol, and corrected for its size, with r²SCAN+rVV10's changes of energy in a larger supercell of 144 atoms at four k-points", "program": "Our DFT code, after the semilocal runs in VASP 6.6.1, with our own scripts for the search, the relaxations and the size correction", "known_error": "As it's run here, against 9 measured levels of interstitials (all in Si or Ge), this method was 0.13 eV off on average, or 12% of the gap (28% at worst), where guessing mid-gap is 26% off. Any that it didn't find in the gap (2) count as at its edge. That missed our pass mark, since it lacked over a fifth of the levels. It gave no value for 1 more. As it's run here, against 33 measured levels of 4d and 5d metals on a site (21 in Si or Ge), this method was 0.12 eV off on average, or 10% of the gap (32% at worst), and mostly too high, where guessing mid-gap is 26% off. Any that it didn't find in the gap (6) count as at its edge. That passed our mark. The tests of the method as it's run here weren't blind: the calculation, and our rules for which values count, were refined after results on those cases had been seen, though nothing was fitted to them."}, "values": {"host_band_gap_eV": 1.46, "stable_charges": [4, 3, 2, 1, 0, -2, -3], "further_charges_may_be_stable": true, "transition_levels": [{"charges": "+4/+3", "above_valence_band_eV": 0.25, "below_conduction_band_eV": 1.21}, {"charges": "+3/+2", "above_valence_band_eV": 0.4, "below_conduction_band_eV": 1.06}, {"charges": "+2/+1", "above_valence_band_eV": 0.61, "below_conduction_band_eV": 0.85}, {"charges": "+1/0", "above_valence_band_eV": 0.7, "below_conduction_band_eV": 0.76}, {"charges": "0/-2", "above_valence_band_eV": 1.08, "below_conduction_band_eV": 0.39}, {"charges": "-2/-3", "above_valence_band_eV": 1.45, "below_conduction_band_eV": 0.01}], "capture_of_a_carrier": {"check_of_the_relaxation_energy": {"method": "r²SCAN+rVV10 in VASP, on its own structures, corrected for each cell's size", "in_the_first_supercell_at_one_k_point_eV": 0.2, "in_144_atoms_with_four_k_points_eV": 0.3}, "doubt": "In r²SCAN+rVV10 a larger supercell with four k-points makes the relaxation energy 50% higher. Neither cell's value is known to be right. This capture's own is the first cell's, so it and the distance, Huang–Rhys factor, barrier and emission that go with it can't be trusted. The zero-phonon line doesn't depend on it.", "charge_before": 1, "captures": "electron", "zero_phonon_line_eV": 0.76, "relaxation_energy_eV": 0.24, "mean_phonon_energy_meV": 30, "huang_rhys_factor": null, "classical_barrier_to_nonradiative_capture_eV": null, "emission_peak_if_radiative_eV": null, "emission_width_at_300_K_eV": null}}}, "DD-RSH-CAM": {"method": {"name": "DD-RSH-CAM supercell at one k-point, with the atoms relaxed from where r²SCAN+rVV10 left them after a search in PBEsol, and corrected for its size, with r²SCAN+rVV10's changes of energy in a larger supercell of 144 atoms at four k-points", "program": "Our DFT code, after the semilocal runs in VASP 6.6.1, with our own scripts for the search, the relaxations and the size correction", "known_error": "As it's run here, against 9 measured levels of interstitials (all in Si or Ge), this method was 0.23 eV off on average, or 20% of the gap (54% at worst), and mostly too high, where guessing mid-gap is 26% off. Any that it didn't find in the gap (2) count as at its edge. That missed our pass mark, since it lacked over a fifth of the levels. It gave no value for 1 more. As it's run here, against 31 measured levels of 4d and 5d metals on a site (21 in Si or Ge), this method was 0.17 eV off on average, or 13% of the gap (32% at worst), and mostly too high, where guessing mid-gap is 25% off. Any that it didn't find in the gap (6) count as at its edge. That passed our mark. It gave no value for 2 more. The tests of the method as it's run here weren't blind: the calculation, and our rules for which values count, were refined after results on those cases had been seen, though nothing was fitted to them."}, "values": {"host_band_gap_eV": 1.41, "stable_charges": [4, 3, 2, 1, 0, -2, -3], "further_charges_may_be_stable": true, "transition_levels": [{"charges": "+4/+3", "above_valence_band_eV": 0.2, "below_conduction_band_eV": 1.21}, {"charges": "+3/+2", "above_valence_band_eV": 0.46, "below_conduction_band_eV": 0.95}, {"charges": "+2/+1", "above_valence_band_eV": 0.62, "below_conduction_band_eV": 0.79}, {"charges": "+1/0", "above_valence_band_eV": 0.68, "below_conduction_band_eV": 0.73}, {"charges": "0/-2", "above_valence_band_eV": 1.07, "below_conduction_band_eV": 0.34}, {"charges": "-2/-3", "above_valence_band_eV": 1.41, "below_conduction_band_eV": 0.0}], "capture_of_a_carrier": {"check_of_the_relaxation_energy": {"method": "r²SCAN+rVV10 in VASP, on its own structures, corrected for each cell's size", "in_the_first_supercell_at_one_k_point_eV": 0.2, "in_144_atoms_with_four_k_points_eV": 0.3}, "doubt": "In r²SCAN+rVV10 a larger supercell with four k-points makes the relaxation energy 50% higher. Neither cell's value is known to be right. This capture's own is the first cell's, so it and the distance, Huang–Rhys factor, barrier and emission that go with it can't be trusted. The zero-phonon line doesn't depend on it.", "charge_before": 1, "captures": "electron", "zero_phonon_line_eV": 0.73, "relaxation_energy_eV": 0.22, "mean_phonon_energy_meV": 29, "huang_rhys_factor": null, "classical_barrier_to_nonradiative_capture_eV": null, "emission_peak_if_radiative_eV": null, "emission_width_at_300_K_eV": null}}}}, "agreement": "The functionals r²SCAN+rVV10, HSE06 and DD-RSH-CAM agree that this defect can turn positive (a donor level) or negative (an acceptor level), but not on its charges: in r²SCAN+rVV10 it is stable at a charge of +4, +3, +2, +1, 0, −2, −3 and −4; in HSE06 and DD-RSH-CAM at +4, +3, +2, +1, 0, −2 and −3. A level counts here however deep it is, and needn't dope the crystal. Further charges may be stable in each. Of the levels that can be compared, (−2/−3) differs most: r²SCAN+rVV10, HSE06 and DD-RSH-CAM put it 89%, 99% and 100% of the way up their gaps, and differ by 11% of the gap. These results aren't independent: the hybrids start from r²SCAN+rVV10's structures and spins, or from each other's, and try no other charge, and r²SCAN+rVV10 takes HSE06's band edges.", "formation_energy_from_the_elements_in_mid_gap": {"about": "The guest comes from its element at 0 K, and any atom that it replaces returns to its own, so no compound limits their chemical potentials. The Fermi level is in the middle of HSE06's gap, and each method has its own lowest charge there. The elements have r²SCAN's structures and magnetic orders in each method, but for weak moments and moves worth under 0.05 eV, and any change that r²SCAN found in a larger supercell is added in each. Unless it's noted otherwise, the r²SCAN and rev-vdW-DF2 values are VASP's, shifted by our DFT code's difference from it on single points in r²SCAN. The HSE06 value comes from the same code and supercells as its levels, with no dispersion forces. The rev-vdW-DF2 value comes from single points in VASP on r²SCAN's structures and spins, at each charge within 0.5 eV of the lowest in r²SCAN. HSE06's and rev-vdW-DF2's formation energies haven't been checked against measurements. HSE06's value rests on elemental W, and a hybrid is poorly suited to a metal with partly filled d bands.", "r²SCAN+rVV10": {"program": "VASP, shifted towards our DFT code", "charge": 0, "energy_eV": 3.23}, "HSE06": {"program": "our DFT code", "charge": 0, "energy_eV": 3.19, "by_charge_with_fermi_level_at_valence_band_top_eV": {"+4": 1.22, "+3": 1.48, "+2": 1.88, "+1": 2.49, "0": 3.19, "−2": 5.35, "−3": 6.8}}, "rev-vdW-DF2": {"program": "VASP, shifted towards our DFT code", "charge": 0, "energy_eV": 3.25}, "agreement": {"on_the_sign": "they agree", "spread_eV": 0.06, "spread_as_percent_of_the_mean_size": 2}}, "explaining_quantities": {"about": "These are for the first supercell, and the charges that came out stable, except those whose energy is only an estimate. Each functional relaxes from the last one's structure, and stops once it's predicted to gain under 8 meV more (16 in r²SCAN, after its first step), so distances may be a few hundredths of an Å off its own minimum, or still the last one's. One k-point can split bonds that should be equal, by as much as 6% for a soft centre in a narrow gap, and so a splitting of that size doesn't show a real distortion. A guest's move off its site may be false too. Orbitals are Kohn–Sham ones at the supercell's one k-point, which misses the band edges, and count from that functional's own valence-band top with no correction for the cell's charge, so they aren't transition levels. The nearest atoms needn't all be bonded.", "host_band_edges_on_r²SCAN+rVV10's_structure_with_the_mean_potentials_aligned": {"r²SCAN+rVV10": {"valence_band_top_eV": 0.0, "conduction_band_bottom_eV": 1.1}, "HSE06": {"valence_band_top_eV": -0.16, "conduction_band_bottom_eV": 1.3}}, "host_static_permittivity_in_r²SCAN_principal_values": [17.0, 17.6, 21.9], "r²SCAN+rVV10": {"moments_and_shares": "within VASP's atomic spheres", "by_charge": {"+4": {"nearest_atoms_Å": {"S": [2.4], "Se": [2.56, 2.7, 2.71], "Ge": [2.64, 2.65, 2.65]}, "largest_move_of_a_host_atom_Å": 1.03, "the_cell's_moment_μB": 2, "moment_on_the_guest_μB": 1.39, "highest_filled_orbital": {"eV": -0.11, "percent_on_the_guest": 26}, "lowest_empty_orbital": {"eV": 0.67, "percent_on_the_guest": 27}}, "+3": {"nearest_atoms_Å": {"S": [2.4], "Se": [2.57, 2.63, 2.71], "Ge": [2.64, 2.7, 2.74]}, "largest_move_of_a_host_atom_Å": 1.04, "the_cell's_moment_μB": 3, "moment_on_the_guest_μB": 1.81, "highest_filled_orbital": {"eV": 0.3, "percent_on_the_guest": 32}, "lowest_empty_orbital": {"eV": 0.83, "percent_on_the_guest": 33}}, "+2": {"nearest_atoms_Å": {"S": [2.38], "Ge": [2.57, 2.62, 2.63], "Se": [2.59, 2.73, 2.77]}, "largest_move_of_a_host_atom_Å": 1.2, "the_cell's_moment_μB": 2, "moment_on_the_guest_μB": 1.34, "highest_filled_orbital": {"eV": 0.2, "percent_on_the_guest": 15}, "lowest_empty_orbital": {"eV": 0.74, "percent_on_the_guest": 46}}, "+1": {"nearest_atoms_Å": {"S": [2.41], "Ge": [2.5, 2.54, 2.57], "Se": [2.59, 2.74, 2.8]}, "largest_move_of_a_host_atom_Å": 1.21, "the_cell's_moment_μB": 1, "moment_on_the_guest_μB": 0.67, "highest_filled_orbital": {"eV": 0.35, "percent_on_the_guest": 41}, "lowest_empty_orbital": {"eV": 0.82, "percent_on_the_guest": 42}}, "0": {"is_settled": false, "nearest_atoms_Å": {"Ge": [2.43, 2.49, 2.5], "S": [2.53], "Se": [2.57, 2.73, 2.8]}, "largest_move_of_a_host_atom_Å": 1.17, "the_cell's_moment_μB": 0, "highest_filled_orbital": {"eV": 0.33, "percent_on_the_guest": 50}, "lowest_empty_orbital": {"eV": 0.96, "percent_on_the_guest": 18}}, "-2": {"nearest_atoms_Å": {"Ge": [2.46, 2.47, 2.48], "S": [2.5], "Se": [2.58, 2.76, 2.83]}, "largest_move_of_a_host_atom_Å": 1.25, "the_cell's_moment_μB": 0, "highest_filled_orbital": {"eV": 0.38, "percent_on_the_guest": 40}, "lowest_empty_orbital": {"eV": 1.22, "percent_on_the_guest": 15}}, "-3": {"nearest_atoms_Å": {"S": [2.37, 2.51], "Ge": [2.45, 2.45, 2.47], "Se": [2.62]}, "largest_move_of_a_host_atom_Å": 1.25, "the_cell's_moment_μB": 1, "moment_on_the_guest_μB": 0.73, "highest_filled_orbital": {"eV": 0.5, "percent_on_the_guest": 45}, "lowest_empty_orbital": {"eV": 0.94, "percent_on_the_guest": 50}}, "-4": {"nearest_atoms_Å": {"S": [2.37, 2.5], "Ge": [2.4, 2.41, 2.42], "Se": [2.61]}, "largest_move_of_a_host_atom_Å": 1.29, "the_cell's_moment_μB": 0, "highest_filled_orbital": {"eV": 0.61, "percent_on_the_guest": 50}, "lowest_empty_orbital": {"eV": 1.34, "percent_on_the_guest": 10}}}}, "HSE06": {"moments_and_shares": "Hirshfeld's and Voronoi's, in our DFT code", "by_charge": {"+4": {"nearest_atoms_Å": {"S": [2.41], "Se": [2.54, 2.67, 2.68], "Ge": [2.66, 2.66, 2.67]}, "largest_move_of_a_host_atom_Å": 1.04, "the_cell's_moment_μB": 2, "moment_on_the_guest_μB": 1.39, "highest_filled_orbital": {"eV": -0.14, "percent_on_the_guest": 12}, "lowest_empty_orbital": {"eV": 1.08, "percent_on_the_guest": 18}}, "+3": {"nearest_atoms_Å": {"S": [2.41], "Se": [2.56, 2.6, 2.7], "Ge": [2.64, 2.76, 2.78]}, "largest_move_of_a_host_atom_Å": 1.02, "the_cell's_moment_μB": 3, "moment_on_the_guest_μB": 1.84, "highest_filled_orbital": {"eV": 0.33, "percent_on_the_guest": 23}, "lowest_empty_orbital": {"eV": 1.28, "percent_on_the_guest": 19}}, "+2": {"nearest_atoms_Å": {"S": [2.38], "Ge": [2.59, 2.64, 2.64], "Se": [2.6, 2.69, 2.74]}, "largest_move_of_a_host_atom_Å": 1.21, "the_cell's_moment_μB": 2, "moment_on_the_guest_μB": 1.37, "highest_filled_orbital": {"eV": 0.22, "percent_on_the_guest": 8}, "lowest_empty_orbital": {"eV": 1.21, "percent_on_the_guest": 23}}, "+1": {"nearest_atoms_Å": {"S": [2.4], "Ge": [2.51, 2.55, 2.58], "Se": [2.6, 2.71, 2.77]}, "largest_move_of_a_host_atom_Å": 1.22, "the_cell's_moment_μB": 1, "moment_on_the_guest_μB": 0.67, "highest_filled_orbital": {"eV": 0.35, "percent_on_the_guest": 26}, "lowest_empty_orbital": {"eV": 1.27, "percent_on_the_guest": 21}}, "0": {"nearest_atoms_Å": {"Ge": [2.43, 2.49, 2.51], "S": [2.52], "Se": [2.58, 2.7, 2.76]}, "largest_move_of_a_host_atom_Å": 1.18, "the_cell's_moment_μB": 0, "highest_filled_orbital": {"eV": 0.34, "percent_on_the_guest": 34}, "lowest_empty_orbital": {"eV": 1.4, "percent_on_the_guest": 9}}, "-2": {"nearest_atoms_Å": {"Ge": [2.47, 2.48, 2.49], "S": [2.5], "Se": [2.59, 2.73, 2.79]}, "largest_move_of_a_host_atom_Å": 1.26, "the_cell's_moment_μB": 0, "highest_filled_orbital": {"eV": 0.41, "percent_on_the_guest": 25}, "lowest_empty_orbital": {"eV": 1.61, "percent_on_the_guest": 6}}, "-3": {"nearest_atoms_Å": {"S": [2.37, 2.51], "Ge": [2.46, 2.46, 2.48], "Se": [2.61]}, "largest_move_of_a_host_atom_Å": 1.25, "the_cell's_moment_μB": 1, "moment_on_the_guest_μB": 0.72, "highest_filled_orbital": {"eV": 0.57, "percent_on_the_guest": 30}, "lowest_empty_orbital": {"eV": 1.45, "percent_on_the_guest": 28}}}}, "DD-RSH-CAM": {"moments_and_shares": "Hirshfeld's and Voronoi's, in our DFT code", "by_charge": {"+4": {"nearest_atoms_Å": {"S": [2.41], "Se": [2.54, 2.67, 2.68], "Ge": [2.66, 2.67, 2.68]}, "largest_move_of_a_host_atom_Å": 1.04, "the_cell's_moment_μB": 2, "moment_on_the_guest_μB": 1.43, "highest_filled_orbital": {"eV": -0.15, "percent_on_the_guest": 8}, "lowest_empty_orbital": {"eV": 1.06, "percent_on_the_guest": 18}}, "+3": {"nearest_atoms_Å": {"S": [2.41], "Se": [2.56, 2.6, 2.69], "Ge": [2.65, 2.74, 2.79]}, "largest_move_of_a_host_atom_Å": 1.03, "the_cell's_moment_μB": 3, "moment_on_the_guest_μB": 1.87, "highest_filled_orbital": {"eV": 0.26, "percent_on_the_guest": 21}, "lowest_empty_orbital": {"eV": 1.28, "percent_on_the_guest": 18}}, "+2": {"nearest_atoms_Å": {"S": [2.38], "Ge": [2.59, 2.64, 2.65], "Se": [2.6, 2.69, 2.74]}, "largest_move_of_a_host_atom_Å": 1.21, "the_cell's_moment_μB": 2, "moment_on_the_guest_μB": 1.41, "highest_filled_orbital": {"eV": 0.25, "percent_on_the_guest": 8}, "lowest_empty_orbital": {"eV": 1.19, "percent_on_the_guest": 22}}, "+1": {"nearest_atoms_Å": {"S": [2.4], "Ge": [2.52, 2.56, 2.58], "Se": [2.59, 2.71, 2.77]}, "largest_move_of_a_host_atom_Å": 1.22, "the_cell's_moment_μB": 1, "moment_on_the_guest_μB": 0.7, "highest_filled_orbital": {"eV": 0.35, "percent_on_the_guest": 24}, "lowest_empty_orbital": {"eV": 1.24, "percent_on_the_guest": 21}}, "0": {"nearest_atoms_Å": {"Ge": [2.45, 2.5, 2.51], "S": [2.52], "Se": [2.57, 2.7, 2.76]}, "largest_move_of_a_host_atom_Å": 1.17, "the_cell's_moment_μB": 0, "highest_filled_orbital": {"eV": 0.31, "percent_on_the_guest": 32}, "lowest_empty_orbital": {"eV": 1.38, "percent_on_the_guest": 8}}, "-2": {"nearest_atoms_Å": {"Ge": [2.48, 2.48, 2.5], "S": [2.49], "Se": [2.58, 2.74, 2.8]}, "largest_move_of_a_host_atom_Å": 1.25, "the_cell's_moment_μB": 0, "highest_filled_orbital": {"eV": 0.39, "percent_on_the_guest": 18}, "lowest_empty_orbital": {"eV": 1.57, "percent_on_the_guest": 6}}, "-3": {"nearest_atoms_Å": {"S": [2.36, 2.51], "Ge": [2.47, 2.48, 2.49], "Se": [2.61]}, "largest_move_of_a_host_atom_Å": 1.25, "the_cell's_moment_μB": 1, "moment_on_the_guest_μB": 0.78, "highest_filled_orbital": {"eV": 0.56, "percent_on_the_guest": 29}, "lowest_empty_orbital": {"eV": 1.43, "percent_on_the_guest": 28}}}}}, "structure": {"host": {"relaxed_in": "r²SCAN+rVV10", "relaxed_by": "our DFT code", "cell": {"a": 5.879, "b": 5.879, "c": 11.485, "alpha": 101.76, "beta": 102.22, "gamma": 100.71}, "sites": [["Ge", "2i", 0.1277, 0.246, 0.1248], ["Ge", "2i", 0.2418, 0.616, 0.6208], ["Ge", "2i", 0.2437, 0.8702, 0.3798], ["Ge", "2i", 0.3627, 0.2547, 0.8678], ["Se", "2i", 0.2075, 0.697, 0.1512], ["Se", "2i", 0.2975, 0.8064, 0.8498], ["Se", "2i", 0.3033, 0.2989, 0.3545], ["S", "2i", 0.1889, 0.2112, 0.6502]], "starting_structure": "an ordered model of a disordered alloy, made by putting other elements into a structure from the Materials Project or the Crystallography Open Database and relaxing it with the learned potential PET-OMat"}, "defect_in_r²SCAN+rVV10": {"supercell_vectors_Å": [[-11.759, 0.017, -0.021], [3.539, -2.952, -10.849], [-3.71, -11.548, 0.007]], "the_16_nearest_atoms_from_the_guest_by_charge_Å": {"+4": [["S", 1.84, -1.5, -0.37], ["Se", -1.96, 1.63, -0.18], ["Ge", 0.64, -0.5, 2.52], ["Ge", 0.73, 2.34, 1.01], ["Ge", -2.17, -1.13, 1.03], ["Se", 0.94, 1.34, -2.14], ["Se", -1.15, -1.27, -2.1], ["Ge", 0.9, -0.8, -3.48], ["Ge", -2.36, 1.9, -2.77], ["S", 2.86, 0.06, 3.01], ["Se", 0.53, -2.89, 3.02], ["S", -3.18, 0.11, 2.8], ["Se", 3.98, 1.49, -0.18], ["Ge", 4.17, -1.04, 0.1], ["Se", -0.76, 3.15, 2.85], ["Ge", 1.85, -3.9, 0.04]], "+3": [["S", 1.8, -1.56, -0.25], ["Se", -2.07, 1.53, -0.06], ["Se", 0.87, 1.3, -2.12], ["Ge", 0.69, 2.3, 1.09], ["Ge", -2.25, -1.11, 1.0], ["Se", -1.2, -1.32, -2.04], ["Ge", 0.5, -0.51, 2.65], ["Ge", 0.83, -0.85, -3.44], ["Ge", -2.46, 1.83, -2.66], ["Se", 3.9, 1.43, -0.08], ["S", 2.77, 0.02, 3.12], ["Ge", 4.11, -1.1, 0.2], ["Se", 0.4, -2.94, 3.1], ["Ge", 1.76, -3.95, 0.2], ["Se", -0.8, 3.01, 3.0], ["Se", -0.75, -4.3, -0.04]], "+2": [["S", 1.82, -1.49, 0.32], ["Ge", 2.0, 1.23, -1.03], ["Se", -1.99, 1.6, 0.44], ["Ge", -0.95, -2.18, -1.12], ["Ge", -0.76, 0.61, -2.44], ["Se", -1.21, -1.24, 2.11], ["Se", 0.91, 1.4, 2.2], ["Ge", -1.4, 1.05, 3.11], ["Ge", 2.04, -1.68, 2.7], ["S", -0.69, 2.92, -2.9], ["Se", 3.02, -0.1, -2.91], ["S", 0.53, -3.06, -2.84], ["Se", -3.11, 0.03, -2.86], ["Se", -0.88, -4.28, 0.23], ["Se", 4.07, 1.63, 0.14], ["S", 0.37, 4.42, 0.29]], "+1": [["S", 1.85, -1.5, 0.39], ["Ge", 2.01, 1.08, -1.02], ["Ge", -0.7, 0.61, -2.36], ["Ge", -0.85, -2.13, -1.15], ["Se", -1.96, 1.6, 0.55], ["Se", -1.21, -1.22, 2.14], ["Se", 0.91, 1.41, 2.24], ["Ge", -1.42, 1.09, 3.15], ["Ge", 2.03, -1.68, 2.74], ["S", -0.67, 2.93, -2.89], ["Se", -3.06, 0.02, -2.84], ["S", 0.6, -3.08, -2.83], ["Se", 3.1, -0.12, -2.93], ["Se", -0.84, -4.27, 0.23], ["Se", 4.08, 1.59, 0.15], ["S", 0.41, 4.41, 0.3]], "0, not settled": [["Ge", 2.01, 0.98, -0.95], ["Ge", -0.71, 0.62, -2.3], ["Ge", -0.83, -2.08, -1.12], ["S", 1.92, -1.59, 0.42], ["Se", -1.94, 1.59, 0.54], ["Se", -1.19, -1.23, 2.13], ["Se", 0.92, 1.4, 2.24], ["Ge", -1.41, 1.08, 3.13], ["Ge", 2.06, -1.7, 2.74], ["S", -0.67, 2.94, -2.87], ["Se", -3.08, 0.04, -2.85], ["S", 0.6, -3.08, -2.84], ["Se", 3.09, -0.13, -2.92], ["Se", -0.83, -4.28, 0.25], ["Se", 4.1, 1.56, 0.17], ["S", 0.41, 4.4, 0.31]], "-2": [["Ge", 1.86, 1.2, -1.08], ["Ge", -0.84, -2.0, -1.18], ["Ge", -0.75, 0.71, -2.26], ["S", 1.89, -1.58, 0.45], ["Se", -1.92, 1.63, 0.55], ["Se", -1.2, -1.16, 2.2], ["Se", 0.94, 1.45, 2.24], ["Ge", -1.39, 1.16, 3.16], ["Ge", 2.04, -1.65, 2.76], ["S", 0.67, -2.91, -2.9], ["S", -0.53, 3.05, -2.81], ["Se", -3.07, 0.16, -2.84], ["Se", 3.14, -0.14, -2.9], ["Se", -0.8, -4.2, 0.3], ["Se", 4.04, 1.61, 0.24], ["S", 0.48, 4.46, 0.31]], "-3": [["S", -1.28, 1.1, -1.66], ["Ge", 1.59, -1.35, 1.29], ["Ge", 2.03, 0.74, -1.16], ["Ge", -0.49, -2.16, -1.09], ["S", 0.24, 1.88, 1.66], ["Se", -1.91, -0.81, 1.61], ["Ge", -2.2, 1.7, 1.41], ["Ge", -3.76, 0.74, -1.42], ["Se", 1.05, -0.99, 3.83], ["Se", 1.7, 3.35, -1.69], ["Se", -3.08, -2.37, -1.53], ["Ge", -1.57, 3.6, -1.45], ["Se", 2.94, -2.57, -1.63], ["S", 1.6, -3.75, 1.36], ["Se", -0.16, -2.38, -3.61], ["Ge", -1.12, 0.92, -4.08]], "-4": [["S", -1.27, 1.12, -1.67], ["Ge", 1.98, 0.74, -1.13], ["Ge", -0.41, -2.11, -1.1], ["Ge", 1.55, -1.35, 1.26], ["S", 0.23, 1.87, 1.65], ["Se", -1.91, -0.72, 1.62], ["Ge", -2.21, 1.77, 1.42], ["Ge", -3.75, 0.75, -1.43], ["Se", 1.02, -0.98, 3.85], ["Se", -3.06, -2.34, -1.52], ["Ge", -1.55, 3.57, -1.45], ["Se", 1.69, 3.39, -1.71], ["Se", 2.97, -2.58, -1.64], ["S", 1.6, -3.77, 1.34], ["Ge", -0.51, -4.3, 0.19], ["Ge", -1.12, 0.92, -4.09]]}}}, "notes": {"on all the methods": ["Charges from +6 to −4 were calculated, in a supercell of 64 atoms whose images lie 11.8 Å apart. There, at one mean-value k-point, away from Γ, VASP relaxed 437 defect structures with PBEsol, and then, with r²SCAN+rVV10, the best at each charge that the defect held. A relaxation stops, often at its first step in the second functional, once it is predicted to gain under 4 meV more in the first or 8 meV in the second (16 after its first step), and that gain is counted. One that runs out of steps may have up to 50 meV left. The size correction (after Kumagai and Oba) uses a static permittivity of 17 to 22 by axis. Of the structures in PBEsol, 240 began from random places, at charges of +5, +4, +3, +2, +1, 0, −1, −2, −3 and −4, and six of these came to no usable end. An earlier best structure at each such charge was also relaxed further in PBEsol, towards a tolerance of 0.2 meV. Where PBEsol left other forms near the best there, the lowest few were relaxed in r²SCAN+rVV10 too. Last, 17 in PBEsol began from the best structure of a nearby charge, which led to a lower state at a charge of +4 and +2. That stage, with its finds carried to nearby charges, lowered the first supercell's own state by 0.66 eV at +4, 0.09 eV at +2, 0.32 eV at +1, 0.34 eV at 0, 0.51 eV at −1 and 0.47 eV at −2. Since the first supercell's size can decide between close structures, two more of them, at charges of +2 and +1, were relaxed in r²SCAN+rVV10 in a larger one too. No clearly lower state came of that.", "Only its likeliest places and some random ones were calculated, so a lower one may have been missed.", "A guest that takes a host atom's site, and leaves that atom between the others, can count as this defect too, but the search often misses such forms. The values aren't compared with those of the two as separate defects, which may cost less.", "Only the nearest neighbours are listed, so longer bonds may be left out.", "Every value leaves out spin–orbit coupling, which in r²SCAN+rVV10 hardly changes the host's gap. It is strong in the 5d shell of W, so any level or spin that involves that shell is less sure.", "The host was relaxed with its symmetry kept. On a coarser k-mesh that both codes took, VASP's gap with the supercell's PAW files differs from our DFT code's in HSE06 by −0.006 eV (−0.4%), and in DD-RSH-CAM by +0.026 eV (+1.8%).", "DD-RSH-CAM's share of exact exchange comes from the electronic permittivity in r²SCAN, and wasn't made self-consistent. Fitted to the screening in the random-phase approximation on r²SCAN's bands, its inverse range is 1.24 Å⁻¹.", "The search can still miss a lower structure. In 91 settled defects of a random sample, twelve further random starting structures at each charge that they held lowered the least energy at some Fermi level by over 0.1 eV in 11, in r²SCAN's first supercell. The median of those falls was 0.4 eV (17% of the gap), and the largest 1.9 eV. Counting unstable charges too, 27 of 424 states fell by over 0.1 eV. This record's search had one more round than was tested there, and how often that still misses a structure wasn't measured.", "At a charge of +2, +1, 0 and −2, the search's last stage replaced its earlier state, for a gain of under 0.5 eV. That earlier state could still be the lower in a larger supercell or a hybrid.", "To scale any error here, 0.1 eV is 6.9% of this crystal's gap in HSE06. The tests and other runs of ours that the methods' notes cite mostly used earlier builds of the programs."], "on r²SCAN+rVV10": ["Aligned by the mean electrostatic potential, HSE06's valence-band top lies 0.16 eV below r²SCAN+rVV10's, and its conduction-band bottom 0.19 eV above r²SCAN+rVV10's, whose gap is 1.10 eV with the supercell's settings. Unless it is said below, a deep level stays put while those edges move, so its depth changes by that edge's shift.", "With r²SCAN+rVV10, VASP also relaxed the states that are stable or nearly so in a larger supercell, of 144 atoms whose images lie 15.6 Å apart, and corrected them likewise. That changed their energies by +0.18 eV at +4, +0.09 eV at +3, +0.06 eV at +2, +0.12 eV at +1, +0.05 eV at 0, +0.08 eV at −1, +0.20 eV at −2, +0.05 eV at −3 and −0.01 eV at −4. In that cell they and the perfect crystal were last relaxed with four k-points in place of one, which by itself changed their energies by up to 0.14 eV. The results include those changes, while the structures and the relaxation that follows a capture are the first cell's. Any other charge takes the change of the nearest one that was repeated. Counting from the valence-band top, the first cell alone gave (+4/+3) at 0.27 eV; (+3/+2) at 0.40 eV; (+2/+1) at 0.47 eV; (+1/0) at 0.69 eV; (0/−2) at 0.93 eV; (−2/−4) at 1.45 eV. A still larger cell might move (−2/−3) by up to as much again, either way.", "The level (0/−2) takes more than one electron at once, but there the charge −1 lies 0.01 eV higher, so near that a negative U isn't shown.", "At a charge of +4, with two unpaired electrons and 78% of the atoms' spin on one W, it has 1 S at 2.40 Å, 3 Se at 2.56 to 2.71 Å and 3 Ge at 2.65 Å, and 3 Ge atoms have moved 1.0 Å off their sites. At a charge of +3, with three unpaired electrons and 73% of the atoms' spin on one W, it has 1 S at 2.40 Å, 3 Se at 2.57 to 2.71 Å and 3 Ge at 2.64 to 2.74 Å, and 3 Ge atoms have moved 0.9 to 1.0 Å off their sites. At a charge of +2, with two unpaired electrons and 77% of the atoms' spin on one W, it has 1 S at 2.38 Å, 3 Ge at 2.57 to 2.63 Å and 3 Se at 2.59 to 2.77 Å, and 2 Ge atoms have moved 1.2 Å off their sites. At a charge of +1, with one unpaired electron and 72% of the atoms' spin on one W, it has 1 S at 2.41 Å, 3 Ge at 2.50 to 2.57 Å and 3 Se at 2.59 to 2.80 Å, and 2 Ge atoms have moved 1.2 Å off their sites. At a charge of 0, it has 3 Ge at 2.43 to 2.50 Å, 1 S at 2.53 Å and 3 Se at 2.57 to 2.80 Å, and 2 Ge atoms have moved 1.1 to 1.2 Å off their sites.", "These energies put the crystal 31 meV per atom above its competing phases of other formulas, so it is taken as level with them, which narrows the chemical potentials' range or fixes them. From its element at 0 K, whatever else that would form, it costs 1.54 eV less.", "At a charge of +1 the defect can capture an electron from the conduction-band bottom, which frees 0.83 eV. The atoms then move, by 2.4 amu^½ Å in mass-weighted distance, and give 0.20 eV to phonons. Of that relaxation, 0.04 eV is the correction for the cell's size, mostly for the ions' polarisation beyond it. The motion and its forces are only those within the cell. By the forces that set off that motion, the phonons' mean energy is 28 meV. Any error in HSE06's gap passes into these energies. This isn't the light of a transition within W's own d or f shells, which wasn't calculated. In our tests of an earlier version of this method in GaN, emission peaks were 0.15 to 0.9 eV too low, or 4 to 26% of its gap. In r²SCAN+rVV10 a larger supercell with four k-points makes the relaxation energy 50% higher. Neither cell's value is known to be right. This capture's own is the first cell's, so it and the distance, Huang–Rhys factor, barrier and emission that go with it can't be trusted. The zero-phonon line doesn't depend on it.", "Where W has a partly filled d or f shell, its levels are less sure, since r²SCAN misplaces such a shell. The spin isn't settled, since in the first supercell, with two unpaired electrons the charge of 0 lies only about 0.12 eV higher than with none. That near the valence-band top, and at so high a charge, (+4/+3) may not lie in the gap at all, given the error of the correction for the cell's size. That near the conduction-band bottom, and at so high a charge, (−2/−3) and (−3/−4) may not lie in the gap at all, given the error of the correction for the cell's size.", "The size correction reaches 2.6 eV in the first supercell, so the energy at a charge of +6 and +5 is less sure. The level (−2/−3) lies inside r²SCAN's own conduction band, and would leave the gap if it moved with that edge to HSE06's. The level (−3/−4) lies inside r²SCAN's own conduction band, and would leave the gap if it moved with that edge to HSE06's. The charges +3, +2, +1 and −3 are stable by 0.10 eV at most, which is within this method's error, so they may not all be stable. Its structure at a charge of −2, −3 and −4 isn't described here, and may differ by bonds that are broken or made.", "The chemical potentials rest on energies at 0 K in r²SCAN+rVV10, by our DFT code, of the elements, the host and any competing phases, each relaxed within its symmetry and searched for lower magnetic states in small cells. Those phases were picked from lists of known and predicted crystals by earlier calculations and learned potentials' estimates, so one may have been missed. Unmeasured cells that seem to be only the host with a little of the guest weren't counted."], "on HSE06": ["Our DFT code then relaxed the perfect cell and 18 of the defect's structures in HSE06, on the same lattice but without dispersion forces. The perfect cell's atoms moved by up to 0.02 Å, which gained 0.02 eV, and the defect's structures were given the same moves beforehand. The valence-band top and the gap of 1.47 eV are HSE06's by our DFT code for the crystal's own cell, whose atoms were relaxed likewise, but on a k-mesh and with its symmetry kept. That widened the gap by 0.01 eV.", "At each structure's end our DFT code searched for a lower electronic state, with the net spin free. The atoms were held in that search, so it can miss a state that is lower only once they have moved. For the states that count it found none more than 0.03 eV lower.", "With r²SCAN+rVV10, VASP also relaxed the states that are stable or nearly so in a larger supercell, of 144 atoms whose images lie 15.6 Å apart, and corrected them likewise. That changed their energies by +0.18 eV at +4, +0.09 eV at +3, +0.06 eV at +2, +0.12 eV at +1, +0.05 eV at 0, +0.08 eV at −1, +0.20 eV at −2, +0.05 eV at −3 and −0.01 eV at −4. In that cell they and the perfect crystal were last relaxed with four k-points in place of one, which by itself changed their energies by up to 0.14 eV. HSE06 wasn't run in that cell, and its energies at those charges are given the same changes. A still larger cell might move a level by up to as much again, either way. Any other charge takes the change of the nearest one that was repeated.", "As the Fermi level rises through the gap, the defect's charge goes from +4 to +3, then +2, then +1, then 0, then −2, then −3. (+4/+3) lies 0.25 eV above the valence-band top and 1.21 eV below the conduction-band bottom. (+3/+2) lies 0.40 eV above the valence-band top and 1.06 eV below the conduction-band bottom. (+2/+1) lies 0.61 eV above the valence-band top and 0.85 eV below the conduction-band bottom. (+1/0) lies 0.70 eV above the valence-band top and 0.76 eV below the conduction-band bottom. (0/−2) lies 1.08 eV above the valence-band top and 0.39 eV below the conduction-band bottom. It takes more than one electron at once, but there the charge −1 lies 0.06 eV higher, so near that a negative U isn't shown. (−2/−3) lies 1.45 eV above the valence-band top and 0.01 eV below the conduction-band bottom.", "Counting from the valence-band top, the study from r²SCAN+rVV10's energies, in HSE06's gap of 1.46 eV on r²SCAN's structure, has (+4/+3) at 0.18 eV; (+3/+2) at 0.37 eV; (+2/+1) at 0.52 eV; (+1/0) at 0.62 eV; (0/−2) at 1.01 eV; (−2/−3) at 1.30 eV; (−3/−4) at 1.39 eV.", "At a charge of +4, with two unpaired electrons and 67% of the atoms' spin on one W, it has 1 S at 2.41 Å, 3 Se at 2.54 to 2.68 Å and 3 Ge at 2.66 Å, and 3 Ge atoms have moved 0.9 to 1.0 Å off their sites. At a charge of +3, with three unpaired electrons and 61% of the atoms' spin on one W, it has 1 S at 2.41 Å, 3 Se at 2.56 to 2.70 Å and 3 Ge at 2.64 to 2.78 Å, and 3 Ge atoms have moved 0.9 to 1.0 Å off their sites. At a charge of +2, with two unpaired electrons and 66% of the atoms' spin on one W, it has 1 S at 2.38 Å, 3 Ge at 2.59 to 2.64 Å and 3 Se at 2.60 to 2.74 Å, and 2 Ge atoms have moved 1.2 Å off their sites. At a charge of +1, with one unpaired electron and 63% of the atoms' spin on one W, it has 1 S at 2.40 Å, 3 Ge at 2.51 to 2.58 Å and 3 Se at 2.60 to 2.77 Å, and 2 Ge atoms have moved 1.2 Å off their sites. At a charge of 0, it has 3 Ge at 2.43 to 2.51 Å, 1 S at 2.52 Å and 3 Se at 2.58 to 2.76 Å, and 2 Ge atoms have moved 1.1 to 1.2 Å off their sites.", "At a charge of −4 it can rearrange, but the best such structure that was found misses being stable by 0.06 eV where it comes nearest: it has 2 S at 2.37 to 2.50 Å, 3 Ge at 2.42 Å and 1 Se at 2.60 Å, and 2 Ge atoms have moved 1.1 to 1.3 Å off their sites.", "The defect's own relaxation in HSE06 gained 0.04 eV at +6, 0.04 eV at +5, 0.03 eV at +4, 0.04 eV at +3, 0.04 eV at +2, 0.03 eV at +1, 0.03 eV at 0, 0.03 eV at −1, 0.03 eV at −2, 0.04 eV at −3 and 0.04 eV at −4.", "At a charge of +1 the defect can capture an electron from the conduction-band bottom, which frees 0.76 eV. The atoms then move, by 2.6 amu^½ Å in mass-weighted distance, and give 0.24 eV to phonons. Of that relaxation, 0.05 eV is the correction for the cell's size, mostly for the ions' polarisation beyond it. The motion and its forces are only those within the cell. By the forces that set off that motion, the phonons' mean energy is 30 meV. Any error in HSE06's gap passes into these energies. This isn't the light of a transition within W's own d or f shells, which wasn't calculated. This hybrid's light, as it's calculated here, wasn't checked against measurement. In r²SCAN+rVV10 a larger supercell with four k-points makes the relaxation energy 50% higher. Neither cell's value is known to be right. This capture's own is the first cell's, so it and the distance, Huang–Rhys factor, barrier and emission that go with it can't be trusted. The zero-phonon line doesn't depend on it.", "Where W has a partly filled d or f shell, its levels are less sure, since its starting structures and spins come from semilocal functionals, and a hybrid too can misplace such a shell. That near the valence-band top, and at so high a charge, (+4/+3) may not lie in the gap at all, given the error of the correction for the cell's size. That near the conduction-band bottom, and at so high a charge, (−2/−3) may not lie in the gap at all, given the error of the correction for the cell's size.", "The charges +3, +2 and +1 are stable by 0.10 eV at most, which is within this method's error, so they may not all be stable."], "on DD-RSH-CAM": ["Our DFT code then relaxed the perfect cell and 18 of the defect's structures in DD-RSH-CAM, on the same lattice but without dispersion forces. The perfect cell's atoms moved by up to 0.02 Å, which gained 0.01 eV, and the defect's structures were given the same moves beforehand. The valence-band top and the gap of 1.41 eV are DD-RSH-CAM's by our DFT code for the crystal's own cell, whose atoms were relaxed likewise, but on a k-mesh and with its symmetry kept. That hardly changed the gap. DD-RSH-CAM's share of exact exchange falls from 100% at short range to 8% at long range, which is the inverse of the crystal's electronic permittivity, and is half way between at 0.4 Å.", "At each structure's end our DFT code searched for a lower electronic state, with the net spin free. The atoms were held in that search, so it can miss a state that is lower only once they have moved. For the states that count it found none more than 0.03 eV lower.", "With r²SCAN+rVV10, VASP also relaxed the states that are stable or nearly so in a larger supercell, of 144 atoms whose images lie 15.6 Å apart, and corrected them likewise. That changed their energies by +0.18 eV at +4, +0.09 eV at +3, +0.06 eV at +2, +0.12 eV at +1, +0.05 eV at 0, +0.08 eV at −1, +0.20 eV at −2, +0.05 eV at −3 and −0.01 eV at −4. In that cell they and the perfect crystal were last relaxed with four k-points in place of one, which by itself changed their energies by up to 0.14 eV. DD-RSH-CAM wasn't run in that cell, and its energies at those charges are given the same changes. A still larger cell might move a level by up to as much again, either way. Any other charge takes the change of the nearest one that was repeated.", "As the Fermi level rises through the gap, the defect's charge goes from +4 to +3, then +2, then +1, then 0, then −2, then −3. (+4/+3) lies 0.20 eV above the valence-band top and 1.21 eV below the conduction-band bottom. (+3/+2) lies 0.46 eV above the valence-band top and 0.95 eV below the conduction-band bottom. (+2/+1) lies 0.62 eV above the valence-band top and 0.79 eV below the conduction-band bottom. (+1/0) lies 0.68 eV above the valence-band top and 0.73 eV below the conduction-band bottom. (0/−2) lies 1.07 eV above the valence-band top and 0.34 eV below the conduction-band bottom. It takes more than one electron at once, but there the charge −1 lies 0.05 eV higher, so near that a negative U isn't shown. (−2/−3) lies 1.41 eV above the valence-band top and 0.00 eV below the conduction-band bottom.", "Counting from the valence-band top, the study from r²SCAN+rVV10's energies, in HSE06's gap of 1.5 eV, has (+4/+3) at 0.18 eV; (+3/+2) at 0.37 eV; (+2/+1) at 0.52 eV; (+1/0) at 0.62 eV; (0/−2) at 1.01 eV; (−2/−3) at 1.30 eV; (−3/−4) at 1.39 eV. That puts (+4/+3) 1.27 eV, (+3/+2) 1.08 eV, (+2/+1) 0.93 eV, (+1/0) 0.83 eV, (0/−2) 0.45 eV, (−2/−3) 0.15 eV and (−3/−4) 0.07 eV below HSE06's conduction-band bottom.", "At a charge of +4, with two unpaired electrons and 68% of the atoms' spin on one W, it has 1 S at 2.41 Å, 3 Se at 2.54 to 2.68 Å and 3 Ge at 2.67 Å, and 3 Ge atoms have moved 1.0 Å off their sites. At a charge of +3, with three unpaired electrons and 62% of the atoms' spin on one W, it has 1 S at 2.41 Å, 3 Se at 2.56 to 2.69 Å and 3 Ge at 2.65 to 2.79 Å, and 3 Ge atoms have moved 0.9 to 1.0 Å off their sites. At a charge of +2, with two unpaired electrons and 67% of the atoms' spin on one W, it has 1 S at 2.38 Å, 3 Ge at 2.59 to 2.65 Å and 3 Se at 2.60 to 2.74 Å, and 2 Ge atoms have moved 1.2 Å off their sites. At a charge of +1, with one unpaired electron and 65% of the atoms' spin on one W, it has 1 S at 2.40 Å, 3 Ge at 2.52 to 2.58 Å and 3 Se at 2.59 to 2.77 Å, and 2 Ge atoms have moved 1.2 Å off their sites. At a charge of 0, it has 3 Ge at 2.45 to 2.51 Å, 1 S at 2.52 Å and 3 Se at 2.57 to 2.76 Å, and 2 Ge atoms have moved 1.1 to 1.2 Å off their sites.", "At a charge of −4 it can rearrange, but the best such structure that was found misses being stable by 0.08 eV where it comes nearest: it has 2 S at 2.36 to 2.50 Å, 3 Ge at 2.43 Å and 1 Se at 2.60 Å, and 2 Ge atoms have moved 1.1 to 1.3 Å off their sites.", "The defect's own relaxation in DD-RSH-CAM gained 0.03 eV at +6, 0.03 eV at +5, 0.03 eV at +4, 0.03 eV at +3, 0.03 eV at +2, 0.03 eV at +1, 0.03 eV at 0, 0.03 eV at −1, 0.03 eV at −2, 0.04 eV at −3 and 0.04 eV at −4.", "At a charge of +1 the defect can capture an electron from the conduction-band bottom, which frees 0.73 eV. The atoms then move, by 2.5 amu^½ Å in mass-weighted distance, and give 0.22 eV to phonons. Of that relaxation, 0.05 eV is the correction for the cell's size, mostly for the ions' polarisation beyond it. The motion and its forces are only those within the cell. By the forces that set off that motion, the phonons' mean energy is 29 meV. Any error in DD-RSH-CAM's gap passes into these energies. This isn't the light of a transition within W's own d or f shells, which wasn't calculated. This hybrid's light, as it's calculated here, wasn't checked against measurement. In r²SCAN+rVV10 a larger supercell with four k-points makes the relaxation energy 50% higher. Neither cell's value is known to be right. This capture's own is the first cell's, so it and the distance, Huang–Rhys factor, barrier and emission that go with it can't be trusted. The zero-phonon line doesn't depend on it.", "Where W has a partly filled d or f shell, its levels are less sure, since its starting structures and spins come from semilocal functionals, and a hybrid too can misplace such a shell. That near the valence-band top, and at so high a charge, (+4/+3) may not lie in the gap at all, given the error of the correction for the cell's size. That near the conduction-band bottom, and at so high a charge, (−2/−3) may not lie in the gap at all, given the error of the correction for the cell's size.", "The charges +2 and +1 are stable by 0.08 eV at most, which is within this method's error, so they may not all be stable."]}, "run_times": ["HSE06 single point, with a search for lower states, in our DFT code, 2 runs (64 to 65 atoms): 410 to 949 s each on 8 vCPUs (Intel Xeon).", "HSE06 relaxation, with a search for lower states, in our DFT code, 19 runs (64 to 65 atoms): 195 to 2,955 s each on 8 vCPUs (AMD EPYC, Intel Xeon).", "HSE06 band edges of the host in our DFT code, 2 runs (16 atoms): 47 to 88 s each on 16 vCPUs (Intel Xeon).", "HSE06 relaxation of the host's own cell in our DFT code (16 atoms): 236 s on 8 vCPUs (Intel Xeon).", "DD-RSH-CAM single point, with a search for lower states, in our DFT code, 2 runs (64 to 65 atoms): 412 to 451 s each on 8 vCPUs (AMD EPYC, Intel Xeon).", "DD-RSH-CAM relaxation, with a search for lower states, in our DFT code, 19 runs (64 to 65 atoms): 579 to 9,629 s each on 8 vCPUs (AMD EPYC, Intel Xeon).", "DD-RSH-CAM band edges of the host in our DFT code, 2 runs (16 atoms): 44 to 118 s each on 16 vCPUs (Intel Xeon).", "DD-RSH-CAM relaxation of the host's own cell in our DFT code (16 atoms): 495 s on 8 vCPUs (Intel Xeon).", "HSE06 single point of a reference in our DFT code (1 atoms): 14 s on 8 vCPUs (AMD EPYC).", "r²SCAN+rVV10 single point, with a search for lower states, in our DFT code, 9 runs (64 to 65 atoms): 78 to 287 s each on 8 vCPUs (AMD EPYC, Intel Xeon).", "r²SCAN+rVV10 single point of a reference in our DFT code (1 atoms): 3 s on 8 vCPUs (AMD EPYC).", "G₀W₀ of the host in our DFT code (16 atoms): 109 s on 16 vCPUs (Intel Xeon).", "G₀W₀ of a doped supercell in our DFT code, 3 runs (65 atoms): 84 to 125 s each on 16 vCPUs (AMD EPYC)."]}